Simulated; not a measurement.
{"formula": "Dy(IO3)3", "space_group": "P2_1/c", "property": "point defect", "of": {"defect": "F on O's site", "site": ["O", "4e", 0.3664, 0.6633, 0.0474]}, "method": {"name": "r²SCAN supercell at one k-point, searched from several starting structures in PBEsol, corrected for its size, and set against HSE06's band edges", "program": "VASP 6.6.1, with our DFT code for the band edges and the permittivity, and pydefect 0.10.1 for the correction"}, "notes": ["The remaining notes are on the crystal's structure and ground state.", "Dy is calculated as trivalent, with its 4f electrons held in the core, so their moment and levels are left out. Its PAW file is pslibrary's, regenerated with an added f projector that was set by agreement with VASP.", "The gap in r²SCAN is usually too narrow, but the 4f levels that are left out, above all Pr's and Tb's, can really lie inside a wide gap, and make the real one narrower still.", "The ground state's values with spin–orbit coupling are our DFT code's without it, plus the changes that VASP finds in r²SCAN, since our DFT code can't add it with our PAW files that hold 4f electrons in the core."], "caution": "Some of these results are doubtful; see the notes after them.", "structure": {"cell": {"a": 7.072, "b": 8.544, "c": 13.354, "beta": 99.3}, "sites": [["Dy", "4e", 0.17, 0.2426, 0.1452], ["I", "4e", 0.1641, 0.704, 0.1107], ["I", "4e", 0.2683, 0.025, 0.8894], ["I", "4e", 0.3298, 0.5448, 0.8558], ["O", "4e", 0.0206, 0.5268, 0.3893], ["O", "4e", 0.0313, 0.167, 0.4915], ["O", "4e", 0.1503, 0.6971, 0.8233], ["O", "4e", 0.1489, 0.5236, 0.1807], ["O", "4e", 0.2217, 0.2119, 0.8234], ["O", "4e", 0.3221, 0.0847, 0.0201], ["O", "4e", 0.3369, 0.0307, 0.2296], ["O", "4e", 0.3664, 0.6633, 0.0474], ["O", "4e", 0.4675, 0.1716, 0.6399]], "relaxed_in": "r²SCAN", "starting_structure": "a calculated one from the Materials Project"}, "values": {"host_band_gap_eV": 4.9, "stable_charges": null, "transition_levels": [{"charges": "+1/0", "above_valence_band_eV": null, "below_conduction_band_eV": null}, {"charges": "0/-1", "above_valence_band_eV": null, "below_conduction_band_eV": null}], "formation_energy_with_fermi_level_at_valence_band_top_eV": {"+1": -0.67, "0": null, "-1": 4.62}, "formation_energy_with_fermi_level_in_mid_gap_eV": null, "growth_for_these_energies": {"chemical_potentials_from_elements_at_0_K_eV": {"F": -2.7, "O": -0.06}, "in_equilibrium_with": ["I₂ gas at 1000 K and 1 bar", "solid DyO(IO₃) (structure by analogy)", "solid Dy₃O₂F₅ (structure by analogy)"]}, "unpaired_electrons": {"+1": 0, "0": 1, "-1": 0}}, "ground_state": {"method": "r²SCAN", "program": "our DFT code", "energy_above_hull_meV_per_atom": 0, "magnetic_order_without_4f_moments": "none"}, "notes_on_the_results": {"notes": ["Charges from +1 to −1 were calculated, in a supercell of 104 atoms whose images lie 11.1 Å apart. There, at one mean-value k-point, away from Γ, VASP relaxed twelve defect structures with PBEsol, and then, with r²SCAN, the best at each charge that the defect held. A relaxation stops, often at its first step in the second functional, once it is predicted to gain under 4 meV more in the first or 8 meV in the second, and that gain is counted. One that runs out of steps may have up to 50 meV left. The size correction (after Kumagai and Oba) uses a static permittivity of 8.3 to 9.8 by axis. Of three sites it is on the one that is lowest at a charge of +1, by 0.19 and 0.23 eV in PBEsol. Its other charges were started only there, and on another site its levels may differ. Of the nine sites that O has, only three were calculated.", "Aligned by the mean electrostatic potential, HSE06's valence-band top lies 0.59 eV below r²SCAN's, and its conduction-band bottom 0.37 eV above r²SCAN's, whose gap is 3.94 eV with the supercell's settings. These values leave out spin–orbit coupling, which narrows the ground state's gap by 0.05 eV. The 4f electrons of Dy are held in the core, so any band edge, level or trapping that they would bring is left out. Unless it is said below, a deep level stays put while those edges move, so its depth changes by that edge's shift.", "The charges' crossing (+1/−1) lies 2.64 eV above the valence-band top.", "At a charge of +1, it has 1 I at 1.98 Å, where O had 1 I at 1.81 Å, and lies 0.4 Å off the site. At a charge of −1, it has 2 I at 2.32 to 2.45 Å and 1 O at 2.73 Å, where O had 1 I at 1.81 Å and 1 O at 2.93 Å (of which 1 I is now 3.04 Å away), and lies 0.7 Å off the site. At a charge of 0 the defect has the localised electron. 39% of its orbital is on one I, with 39% in all on three O nearby. The I's 3 bonds to O, of 1.78 to 1.89 Å, lengthen by between 0.01 and 0.72 Å. The I moves 0.36 Å relative to those neighbours. Another bond of 2.35 Å, between one I and one O, shortens by 0.43 Å.", "By these energies the crystal can't form from I₂ and O₂ at 1000 K and 1 bar (−1.06 eV for I and −1.10 eV for O), so the growth that needs the least of those gases is taken, whether or not it is the best. The competing phases have Dy only as trivalent, so a real phase with another valence could raise the defect's least cost.", "The following capture's numbers are only for information, and aren't settled, since the energy of one of its two charges isn't. At a charge of 0 the defect can capture a hole from the valence-band top, which frees 2.03 eV. The atoms then move, by 5.6 amu^½ Å in mass-weighted distance, and give 1.55 eV to phonons, so the emission peaks at 0.48 eV. Of that relaxation, 0.23 eV is the correction for the cell's size, mostly for the ions' polarisation beyond it. The motion and its forces are only those within the cell. By the forces that set off that motion, the phonons' mean energy is 26 meV, and so the Huang–Rhys factor is 60. That makes the band 0.47 eV wide at half its height in the cold, and 0.69 eV at 300 K. The two states' parabolas cross 0.04 eV up, which is the classical barrier to capture without light. Any error in HSE06's gap passes into these energies.", "At a charge of 0 the electron is loosely trapped. In our tests such ones came out up to 1.1 eV deeper than in HSE06, so that charge's energy and levels aren't settled. That charge may be the lowest in mid-gap, so the energy there isn't settled.", "These numbers aren't settled, and are only for information. The charges that came out stable are +1, 0 and −1. With the Fermi level at the valence-band top, the formation energy came out at 1.36 eV at a charge of 0. A localised carrier's energy is from an orbital of the distorted cell without it, and moves with its band edge from r²SCAN to HSE06. Counted from the valence-band top, the runs put the level (+1/0) at 2.03 eV and the level (0/−1) at 3.25 eV. In mid-gap the formation energy came out at 1.36 eV.", "With the Fermi level less than 0.67 eV above the valence-band top, or less than 0.28 eV below the conduction-band bottom, its energy is below zero, so it would form until it had pushed the Fermi level back.", "Only the nearest neighbours are listed, so longer bonds may be left out. HSE06 often makes so wide a gap too narrow, by a few tenths of an eV or, in the widest, by over 2 eV, so levels may lie further from one edge or both than is given, and one just inside the true gap may be missed. The edges' error also passes into the formation energies of charged states, and of those with a shallow or localised carrier.", "Another form of this crystal is 5 meV per atom lower, so this one may be unstable to a distortion that this supercell can't hold."], "on_the_method": {"known_error": "Twenty donors' levels were 0.15 eV from measured ones on average, but the seven deeper than 0.1 eV were 0.4 off and the worst 1.4; formation energies were 0.5 eV off for Schottky and Frenkel pairs, nearly all in halides, and a like calculation of neutral oxygen vacancies was 0.8 eV off."}}, "run_times": {"this_property": ["Our DFT code, r²SCAN single point (52 atoms, 18 k-points): 11 s on 16 vCPUs (AMD EPYC).", "Our DFT code, HSE06 single point with band energies (52 atoms, 12 k-points, bands at 3 k-points): 6.0 min on 32 vCPUs (AMD EPYC).", "Our DFT code, r²SCAN single point with band energies (52 atoms, 24 k-points, bands at 4 k-points): 29 s on 16 vCPUs (AMD EPYC).", "Our DFT code, r²SCAN DFPT Γ-point phonons, permittivity and Born charges with their ground state (52 atoms, 18 k-points, 32-point k-mesh for the field's response in a reduced basis): 1.8 h on 16 vCPUs (AMD EPYC).", "pydefect, finite-size charge corrections, 18 runs: 2 to 4 s each on 4 vCPUs, summing to 50 s.", "Its runs, timed or not, include those on the perfect crystal, and any on an element, but not those behind its hull of competing phases."]}}